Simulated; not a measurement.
{"formula": "ZnSb2O3Cl2", "space_group": "Pnma", "property": "effective masses", "method": {"name": "r²SCAN+rVV10 without spin–orbit coupling or phonons, as the bare bands' conductivity masses, averaged over each edge's carriers at 300 K", "program": "The DFT code and BoltzTraP2 26.3.1", "known_error": "We have no test on bands as narrow as its holes', whose masses depend strongly on the functional, and whose real carriers often hop as small polarons, while in our tests the electrons' masses of 12 semiconductors were 8% off HSE06's."}, "notes": ["The layers lie in the bc plane.", "A carrier's mass is the harmonic mean over directions.", "The distance to the next band is the least at one k-point, among the states within 0.1 eV of the edge.", "Spin–orbit coupling on its heavy atoms can change the masses markedly.", "Coordinates of k are in the reciprocal axes of the conventional cell.", "The remaining notes are on the crystal's structure and ground state.", "The gap in r²SCAN+rVV10 is typically 20 to 30% too narrow, by our tests."], "values": {"electron_mass_mₑ": 1.3, "electron_masses_by_direction_mₑ": {"along c": 0.83, "along b": 1.7, "along a": 2.3}, "electron_mass_within_layers_mₑ": 1.1, "electron_density_of_states_mass_mₑ": 2.0, "effective_density_of_conduction_states_at_300_K_per_cm3": 7e+19, "conduction_bottom_at": "near k = (0, 0, 0.4)", "distance_to_the_next_conduction_band_eV": 0.0, "hole_mass_mₑ": 3.9, "hole_masses_by_direction_mₑ": {"along a": 1.8, "along b": 7.8, "along c": 9.6}, "hole_mass_within_layers_mₑ": 8.6, "hole_density_of_states_mass_mₑ": 6.6, "effective_density_of_valence_states_at_300_K_per_cm3": 4.2e+20, "valence_top_at": "near k = (0, 0, 0.2)", "distance_to_the_next_valence_band_eV": 0.0}, "structure": {"cell": {"a": 16.98, "b": 5.546, "c": 6.44}, "sites": [["Zn", "4c", 0.0902, 0.25, 0.0206], ["Sb", "4c", 0.2428, 0.25, 0.7542], ["Sb", "4c", 0.3854, 0.25, 0.1807], ["O", "4c", 0.2836, 0.25, 0.0373], ["O", "8d", 0.1591, 0.0167, 0.8542], ["Cl", "4c", 0.1222, 0.25, 0.3584], ["Cl", "4c", 0.4713, 0.25, 0.6328]], "relaxed_in": "r²SCAN+rVV10", "starting_structure": "a measured one from the Crystallography Open Database"}, "ground_state": {"method": "r²SCAN+rVV10", "program": "dft", "energy_above_hull_meV_per_atom": 0, "magnetic_order": "none"}, "run_times": {"this_property": ["r²SCAN+rVV10 single point with band energies, 6 runs (32 atoms, 18 k-points): from 13 s (bands at 27 k-points) to 2.3 min (bands at 320 k-points) on 16 vCPUs (AMD EPYC), summing to 6.8 min.", "r²SCAN+rVV10 single point with band energies (32 atoms, 18 k-points, bands at 2 k-points): 19 s on 4 vCPUs (AMD EPYC).", "BoltzTraP2, band interpolation and Boltzmann transport (32 atoms, 14 bands, 655 irreducible k-points): 17 s on 4 vCPUs (AMD EPYC).", "Together these used 1.9 vCPU-hours."]}}